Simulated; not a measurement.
{"formula": "LuPd", "space_group": "Pm-3m", "property": "relaxed structure and ground state", "method": {"name": "RPBE", "program": "dft", "in_general": "The crystal is relaxed with density functional theory in a plane-wave PAW code, using RPBE, a GGA functional, with spin. DFT starts from a learned potential's guess (PET-MAD or PET-OMat) where that lies near the starting structure, and from the starting structure too where the guess goes far. A few collinear magnetic orders are tried wherever a moment survives, and the relaxation keeps the starting symmetry unless such an order lowers it. All this is at 0 K, for perfectly ordered crystals, without zero-point energy, spin–orbit coupling, a Hubbard U or long-range dispersion forces."}, "values": {"volume_Å3_per_atom": 21.13, "density_g_per_cm3": 11.06, "formation_energy_eV_per_atom": -0.898, "band_gap_eV": 0.0, "magnetic_order": "none"}, "structure": {"cell": {"a": 3.483}, "sites": [["Lu", "1a", 0, 0, 0], ["Pd", "1b", 0.5, 0.5, 0.5]], "relaxed_in": "RPBE", "starting_structure": "a measured one from the Crystallography Open Database", "before_relaxation": {"space_group": "Pm-3m", "cell": {"a": 3.422}, "sites": [["Lu", "1a", 0, 0, 0], ["Pd", "1b", 0.5, 0.5, 0.5]]}}, "measured": ["Measured at an unlisted temperature: a = 3.422 Å (Walter and Wohlleben, Physical Review B 35, 3576, 1987; COD 1523057). The relaxed volume is 5.4% larger."], "notes_on_the_results": {"notes": ["Relaxed LuPd: space group Pm-3m, 2 atoms in the primitive cell, 21.13 Å³ per atom, 11.06 g/cm³", "Neighbours: Lu has 8 Pd at 3.02 Å and 6 Lu at 3.48 Å. Pd has 8 Lu at 3.02 Å and 6 Pd at 3.48 Å.", "Formation energy: −0.898 eV per atom, from hcp Lu (space group P6_3/mmc) and fcc Pd (space group Fm-3m, ferromagnetic in RPBE, unlike the real metal).", "Magnetism: no moments. No lower state came from starting with parallel spins.", "Band gap (RPBE): none, so it is a metal. The density of states at the Fermi level, averaged over about 0.1 eV, is 0.58 per eV per atom."]}, "run_times": {"this_calculation": ["RPBE single point, 4 runs (2 atoms): from 2 s (256 k-points, spin-polarised) to 3 s (1,372 k-points, spin-polarised, light settings) on 4 vCPUs (AMD EPYC), summing to 10 s.", "RPBE relaxation, 2 runs (2 atoms, 5 steps): 4 s (2,916 k-points) and 5 s (5,324 k-points) on 4 vCPUs (AMD EPYC).", "RPBE single point with band energies (2 atoms, 11×11×11 k-mesh, bands at 176 k-points): 3 s on 4 vCPUs (AMD EPYC).", "Together these used 88 vCPU-seconds."]}}